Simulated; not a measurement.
{"formula": "NaLuP2S6", "space_group": "P-1", "property": "Bader charges", "method": {"name": "r²SCAN, with Bader's analysis of the density", "program": "our DFT code", "known_error": "In our tests on over 100 crystals, our DFT code's and VASP's mean charges of an element differed by 0.01 e in the median, and by about 0.3 e at most, in perchlorates, where our DFT code's match a calculation with all the electrons."}, "notes": ["Sites are numbered by element in the order of the structure's list, and are given only where an element's atoms differ by 0.05 e or more.", "A Bader charge is not an oxidation state: in a salt it's usually smaller, and in an alloy it also counts how the atoms share the space.", "Our own script averages the atoms' charges, and gives any maximum of the density on a bond between two like atoms of a non-metal or metalloid to those atoms.", "The remaining notes are on the crystal's structure and ground state.", "The gap in r²SCAN is typically 20 to 30% too narrow, by our tests."], "structure": {"cell": {"a": 6.839, "b": 7.043, "c": 9.269, "alpha": 86.8, "beta": 87.64, "gamma": 88.15}, "sites": [["Na", "2i", 0.031, 0.1074, 0.228], ["Lu", "2i", 0.4644, 0.6165, 0.2387], ["P", "2i", 0.1537, 0.5358, 0.5217], ["P", "2i", 0.4335, 0.8924, 0.9354], ["S", "2i", 0.1634, 0.5259, 0.7405], ["S", "2i", 0.1996, 0.7968, 0.0565], ["S", "2i", 0.2048, 0.7919, 0.4236], ["S", "2i", 0.3302, 0.3339, 0.4325], ["S", "2i", 0.355, 0.3199, 0.0581], ["S", "2i", 0.3758, 0.0244, 0.7437]], "relaxed_in": "r²SCAN", "starting_structure": "a measured one from the Crystallography Open Database"}, "values": {"mean_charges_e": {"Na": 0.89, "Lu": 2.02, "P": 1.37, "S": -0.94}, "charges_of_unlike_sites_e": {"P1": 1.4, "P2": 1.34, "S1": -0.94, "S2": -0.94, "S3": -0.98, "S4": -0.92, "S5": -0.94, "S6": -0.92}, "mean_basin_volumes_Å3": {"Na": 10.2, "Lu": 14.2, "P": 10.6, "S": 29.5}}, "ground_state": {"method": "r²SCAN", "program": "our DFT code", "energy_above_hull_meV_per_atom": 0, "magnetic_order": "none"}, "run_times": {"this_property": ["Our DFT code, r²SCAN single point with Bader charges (20 atoms, 96 k-points): 26 s on 16 vCPUs (AMD EPYC)."]}}